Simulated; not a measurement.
{"formula": "V2C", "space_group": "Pbcn", "property": "phonon-limited electrical resistivity", "method": {"name": "Harmonic phonons and their coupling to the electrons by linear response in r²SCAN, without spin–orbit coupling, and then the Boltzmann equation, whose result our own script scales to the converged plasma energy", "program": "dft", "known_error": "In our tests it gave 0.35 to 1.6 times the measured resistivities of 37 compounds, and typically 0.85 times."}, "notes": ["The mesh of phonons stands for a supercell 11 Å wide. The electrons' smearing of 0.4 eV, with which the phonons were calculated, can hide a weak charge-density wave. For the sums over the Fermi surface, the phonons and their coupling were interpolated onto a much denser mesh.", "The resistivity that is given without an axis is the inverse of the conductivity's mean over directions, the mean free path is a mean too, and the plasma energy a root mean square.", "In our tests on 20 superconductors, λ in r²SCAN was typically 1.5 times the value inferred from experiment.", "The remaining notes are on the crystal's structure and ground state.", "A real form can lie above another if it is made at high pressure or temperature. DFT can also misrank two forms, as r²SCAN puts rutile above anatase, and hcp Co above bcc."], "caution": "The crystal's structure or ground state is in some doubt; see the notes after the results.", "values": {"resistivity_300K_microohm_cm": 50, "resistivity_by_axis_300K_microohm_cm": {"a": 45, "b": 74, "c": 41}, "resistivity_rise_300K_percent_per_K": 0.43, "resistivity_77K_microohm_cm": 4.3, "resistivity_of_8nm_wire_along_best_of_three_axes_300K_microohm_cm": 61, "current_weighted_mean_free_path_300K_nm": 4.4, "drude_lifetime_300K_fs": 15, "electronic_thermal_conductivity_by_wiedemann_franz_300K_W_per_m_K": 15, "plasma_energy_eV": 2.5, "plasma_energy_by_axis_eV": {"a": 2.6, "b": 2.1, "c": 2.8}, "root_mean_square_fermi_speed_1e6_m_per_s": 0.24, "states_of_both_spins_at_fermi_level_per_eV_per_atom": 0.46, "electron_phonon_coupling_lambda": 0.31, "transport_electron_phonon_coupling": 0.31, "phonon_energy_below_which_half_of_the_transport_coupling_lies_meV": 29, "phonon_energy_below_which_half_of_the_resistivity_at_77K_lies_meV": 22}, "structure": {"cell": {"a": 4.511, "b": 5.738, "c": 5.002}, "sites": [["V", "8d", 0.2427, 0.1169, 0.0758], ["C", "4c", 0, 0.3746, 0.25]], "relaxed_in": "r²SCAN", "starting_structure": "a measured one from the Crystallography Open Database"}, "ground_state": {"method": "r²SCAN", "program": "dft", "energy_above_hull_meV_per_atom": 9, "magnetic_order": "none"}, "notes_on_the_results": {"notes": ["In μΩ cm, the resistivity is 1207 times the transport coupling, λ_tr, over the square of the plasma energy in eV, times 0.85 for how fully 300 K excites the phonons, and times 0.99 for the rest: the current favours the states that scatter least, and the bands change within kT of the Fermi level. The rise with temperature and the value at 77 K are by Ziman's formula, which at 77 K lay 10 to 80% above the full Boltzmann equation in our tests.", "The wire is a square one along c, the best of three directions at right angles, whose walls scatter every electron diffusely. Wires in other directions may differ: in our two tests on cubic metals, they gave up to 7% more in NiAl, and about twice as much in ReO₃.", "The mean free path isn't scaled to the converged plasma energy, and its convergence with the mesh for the Fermi surface wasn't checked. With an eighth of the points on the mesh for the Fermi surface, the resistivity comes out 5% lower, and changes by up to 7% along single directions, and the wire's differs by 4%. That is usually mostly the coarser mesh's own error, and no error bar. The full mesh's density of states is within 3% of the converged one. The phonons' own mesh wasn't refined. At q = (0, 0.5, 0), q = (0, 0.5, 0.5), q = (0.5, 0, 0), q = (0.5, 0, 0.5), q = (0.5, 0.5, 0) and q = (0.5, 0.5, 0.5) in the reciprocal axes of the cell that is given, where a distortion would double the primitive cell, the phonons are merely interpolated, so an instability there could be missed.", "The remaining notes are on the crystal's structure and ground state.", "The crystal lies 9 meV per atom above another structure of this formula, one built by analogy with a form of Nb₂C, in space group Pnma."]}, "run_times": {"this_property": ["r²SCAN single point, 2 runs (12 atoms): 7 s (72 k-points) and 17 s (672 k-points) on 4 vCPUs (AMD EPYC).", "r²SCAN relaxation (12 atoms, 300 k-points, 3 steps): 8 s on 16 vCPUs (AMD EPYC).", "r²SCAN DFPT electron–phonon coupling with its ground state, Boltzmann resistivity and Eliashberg equations (12 atoms, 324 k-points, 12-point q-mesh, 6,144-point fine k- and q-mesh): 7.1 h on 60 vCPUs (Intel Xeon).", "Together these used 424 vCPU-hours."]}}